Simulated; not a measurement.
{"formula": "ScHf4NbSi4", "space_group": "P4/m", "property": "plasma frequency and Fermi velocity", "method": {"name": "r²SCAN", "program": "The DFT code and BoltzTraP2 26.3.1", "known_error": "In our tests on 28 metals, its plasma frequencies missed the measured ones by 13% in the median and were mostly too high, most of all in the magnets Fe and FeSn, at 1.7 and 2.6 times the measured."}, "notes": ["BoltzTraP2 interpolated the bands from 1200 irreducible k-points. The sums over the Fermi surface are at 300 K, without spin–orbit coupling. The plasma frequency is Drude's, unscreened. All electrons are taken to have one mean free path λ, which isn't calculated. Correlations that make electrons heavier are left out.", "These are the figures of the magnetic order that is given, and can change much with that order."], "caution": "The crystal's structure or ground state is in some doubt; see the notes after the results.", "structure": {"cell": {"a": 6.917, "c": 3.702}, "sites": [["Sc", "1a", 0, 0, 0], ["Hf", "4k", 0.182, 0.3343, 0.5], ["Nb", "1c", 0.5, 0.5, 0], ["Si", "4j", 0.1241, 0.6241, 0]], "relaxed_in": "r²SCAN", "starting_structure": "a calculated one, made by putting other elements into a structure from the Materials Project or the Crystallography Open Database and relaxing it with the learned potential PET-OMat"}, "values": {"plasma_frequency_eV": 3.1, "rms_fermi_velocity_1e5_m_per_s": 3.24, "resistivity_times_mean_free_path_1e-16_ohm_m2": 18.3, "lowest_plasma_frequency_eV": 3.08, "highest_plasma_frequency_eV": 3.12, "resistivity_times_mean_free_path_along_best_axis_1e-16_ohm_m2": 17.8, "resistivity_times_mean_free_path_along_worst_axis_1e-16_ohm_m2": 19.4, "spin_polarisation_of_current_percent": 11}, "ground_state": {"method": "r²SCAN", "program": "dft", "energy_above_hull_meV_per_atom": 30, "magnetic_order": "ferromagnetic"}, "notes_on_the_results": {"notes": ["The plasma frequency is 3.12 eV in the ab plane and 3.08 along c, with a root mean square of 3.10.", "The resistivity times λ is 17.8 × 10⁻¹⁶ Ω m² in the ab plane and 19.4 along c, with a harmonic mean of 18.3.", "The mean plasma frequency is 2.31 eV for the majority spin and 2.07 eV for the minority spin, which add in squares. In these sums the two spins have 0.33 and 0.29 states per eV and atom, with root-mean-square velocities of 3.30 and 3.17 × 10⁵ m/s. With one relaxation time, the current's spin polarisation is 11%, in favour of the majority spin.", "The remaining notes are on the crystal's structure and ground state.", "DFT often gives a metal weak moments that the real one lacks, so this one's may not be real."]}, "run_times": {"this_property": ["r²SCAN single point with band energies, 8 runs (10 atoms, 450 k-points, spin-polarised): from 17 s (bands at 63 k-points) to 38 s (bands at 320 k-points) on 16 vCPUs (AMD EPYC), summing to 4.0 min.", "BoltzTraP2, band interpolation and Boltzmann transport, 4 runs (10 atoms, 10 bands): from 6 s (63 irreducible k-points) to 15 s (1,200 irreducible k-points) on 4 vCPUs (Intel Xeon), summing to 35 s.", "Together these used 67 vCPU-minutes."]}}